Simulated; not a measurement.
{"formula": "Ce3Mg2Pt3Ga", "space_group": "Amm2", "property": "Bader charges", "method": {"name": "r²SCAN, with Bader's analysis of the density", "program": "our DFT code", "known_error": "In our tests on over 100 crystals, our DFT code's and VASP's mean charges of an element differed by 0.01 e in the median, and by about 0.3 e at most, in perchlorates, where our DFT code's match a calculation with all the electrons."}, "notes": ["Sites are numbered by element in the order of the structure's list, and are given only where an element's atoms differ by 0.05 e or more.", "A Bader charge is not an oxidation state: in a salt it's usually smaller, and in an alloy it also counts how the atoms share the space.", "Our own script averages the atoms' charges, and gives any maximum of the density on a bond between two like atoms of a non-metal or metalloid to those atoms.", "Electrons between the atoms, as in an electride, count as an atom's unless the density has a maximum there.", "The values leave out spin–orbit coupling.", "The remaining notes are on the crystal's structure and ground state.", "r²SCAN leaves the 4f electron of trivalent Ce at the Fermi level, which can make an insulator a metal. A partly filled 4f shell has several states in r²SCAN, and a calculation can end in one that is up to 0.1 eV per atom above the lowest.", "r²SCAN can give a metal moments that are too large, or that the real one lacks, and can choose the wrong order."], "caution": "The crystal's structure or ground state is in some doubt; see the notes after the results.", "structure": {"cell": {"a": 4.067, "b": 13.074, "c": 7.455}, "sites": [["Ce", "2a", 0, 0, 0], ["Ce", "4d", 0, 0.2029, 0.3551], ["Mg", "4e", 0.5, 0.1172, 0.6866], ["Pt", "2a", 0, 0, 0.5579], ["Pt", "4e", 0.5, 0.1641, 0.0653], ["Ga", "2b", 0.5, 0, 0.3327]], "relaxed_in": "r²SCAN", "starting_structure": "a calculated one, made by putting other elements into a structure from the Materials Project or the Crystallography Open Database and relaxing it with the learned potential PET-OMat"}, "values": {"mean_charges_e": {"Ce": 1.41, "Mg": 1.42, "Pt": -2.33, "Ga": -0.1}, "charges_of_unlike_sites_e": {"Pt1": -2.69, "Pt2": -2.15}, "mean_basin_volumes_Å3": {"Ce": 21.3, "Mg": 7.5, "Pt": 33.6, "Ga": 18.6}}, "ground_state": {"method": "r²SCAN", "program": "our DFT code", "energy_above_hull_meV_per_atom": 9, "magnetic_order": "ferromagnetic", "kind_of_order_is_decided_in_this_method": false}, "notes_on_the_results": {"notes": ["The remaining notes are on the crystal's structure and ground state.", "The magnetic order is undecided, since the runs disagree on how the lowest states rank.", "The magnetic order is in doubt, since the runs that ranked the orders may have filled the orbitals differently."]}, "run_times": {"this_property": ["Our DFT code, r²SCAN single point with Bader charges (9 atoms, 480 k-points, spin-polarised): 10 min on 16 vCPUs (AMD EPYC)."]}}